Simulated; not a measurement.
{"formula": "GaS", "space_group": "P6_3/mmc", "property": "the electronic and static permittivities, Born charges and optical vibrations at Γ", "method": {"name": "the dielectric response, starting from the crystal as relaxed in BLYP", "program": "our DFT code", "run_in": "BLYP", "as_run": ["Our DFT code calculated the response to a field and the vibrations at Γ by perturbation theory in BLYP, for the relaxed crystal. The k-mesh may be coarse for the vibrations. It wasn't refined further, since a small error in their forces would change the static permittivity by under 4%."], "by_quantity": ["birefringence: BLYP, of the electrons alone, at long wavelengths; in size", "refractive index: BLYP, of the electrons alone, at long wavelengths"], "in_general": "Perturbation theory gives the electronic permittivity and, except in most magnets, the Born charges. Where it can't take the ground state's functional, another stands in. Harmonic vibrations give the ions' part. Against measurements, r²SCAN's electronic permittivity was typically 5% off (HSE06's 2%), at worst 31% high or 66% low, and the top frequency 3%. Across 120 crystals, r²SCAN's static permittivity was typically 4% off below 20, and 21% above. Our DFT code gives the electrons' response and force constants. A repeat uses VASP. Our own scripts take slopes where runs give only forces or Berry phases, impose symmetry and sum rules, find the modes, and apply Gonze and Lee's formulas."}, "notes": ["Our DFT code calculated the response to a field and the vibrations at Γ by perturbation theory in BLYP, for the relaxed crystal. The k-mesh may be coarse for the vibrations. It wasn't refined further, since a small error in their forces would change the static permittivity by under 4%."], "caution": "Some of these results are doubtful; see the notes after them.", "structure": {"cell": {"a": 3.721, "c": 25.273}, "sites": [["Ga", "4f", "1/3", "2/3", 0.2004], ["S", "4f", "1/3", "2/3", 0.6582]], "relaxed_in": "BLYP", "starting_structure": "a measured one from the Crystallography Open Database"}, "values": {"electronic_permittivity": 3.77, "static_permittivity": 5.5, "refractive_index": 1.942, "birefringence": 0.739, "lowest_optical_vibration_at_Γ_in_cm⁻¹": 0, "highest_vibration_at_Γ_without_the_longitudinal_shift_in_cm⁻¹": 329, "highest_vibration_at_Γ_with_the_longitudinal_shift_in_cm⁻¹": 329}, "notes_on_the_results": {"notes": ["Electronic permittivity ε∞, with the ions held: 4.65 in the plane of a and b and 2.01 along c, with a mean of 3.77. Well below the gap and above the vibrations, the mean gives a refractive index of 1.942, and the birefringence is 0.739, with the lower index for a field along c.", "Born charges in e, as means over directions: Ga +1.72 (principal values +0.39, +2.38 and +2.38), S −1.72 (principal values −2.38, −2.38 and −0.39).", "Static permittivity, with the ions free and the cell held: 7.20 in the plane of a and b and 2.06 along c, with a mean of 5.48. Of the 1.71 that the ions add to the mean, 1.70 comes from the vibration at 257 cm⁻¹ (kinetic energy 69% S and 31% Ga). No mean frequency of the polar vibrations is given, since the lowest vibration came out imaginary.", "Optical vibrations at Γ, without the longitudinal shift, in cm⁻¹: 0 (×2), 2, 70 (×2), 70 (×2), 161, 161, 252 (×2), 252 (×2), 257 (×2), 257* (×2), 301*, 305, 329, 329. Those marked * are infrared-active. The lowest one's kinetic energy is 69% Ga and 31% S, and the highest one's 54% Ga and 46% S. With the field that a long polar wave brings, the polar vibrations reach 319 cm⁻¹ at most, so the highest frequency is still the 329 of one that isn't polar.", "The lowest frequency is too near zero to tell whether the crystal would distort, since for such a vibration a real one under 20 cm⁻¹ can't be told from an imaginary one."], "on_the_method": {"caveats": ["No mean frequency of the polar vibrations is given, since the lowest vibration came out imaginary.", "The lowest frequency is too near zero to tell whether the crystal would distort, since for such a vibration a real one under 20 cm⁻¹ can't be told from an imaginary one.", "Its layers, chains or molecules are all but unbound in this functional, so its volume probably depends on where the relaxation stopped."]}}, "run_times": {"this_calculation": ["Our DFT code, BLYP DFPT Γ-point phonons, permittivity and Born charges with their ground state (8 atoms, 98 k-points, 128-point k-mesh for the field's response in a reduced basis): 46 s on 16 vCPUs (Intel Xeon)."]}}